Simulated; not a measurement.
{"formula": "Ba4GeP", "space_group": "P4/mmm", "property": "magnetic ground state among collinear orders", "method": {"name": "r²SCAN", "program": "dft", "known_error": "On metals with no moment on V to Ni or in an f shell in our tests, it told rightly whether a magnet has a net moment or is an antiferromagnet in 4 of 7, gave moments to 7 of 18 that have no magnetic order, and made weak magnets' moments several times too large. Its competing phases and elements may have used any of our builds. Put on one zero, their energies agreed within 0.13 meV per atom in nine of ten, but about one magnetic run in fifty ended in another state."}, "notes": ["The moments are spins alone, and a site's is that within a sphere whose radius is about 0.4 of its atom's shortest bond.", "The polarisation is averaged over about 0.1 eV."], "caution": "Some of these results are doubtful; see the notes after them.", "values": {"magnetic_order": "ferromagnetic", "kind_of_order_is_decided_in_this_method": false, "net_moment_μB_per_formula_unit": 0.99, "magnetisation_T": 0.048, "site_moments_μB": {"Ba": 0.05, "Ge": -0.05}, "spin_polarisation_at_fermi_level_percent": 79, "list_of_orders": [{"order": "parallel spins", "energy_meV_per_magnetic_atom": 0}, {"order": "no moments", "energy_meV_per_magnetic_atom": 17.9}]}, "structure": {"cell": {"a": 5.556, "c": 7.836}, "sites": [["Ba", "4i", 0, 0.5, 0.2564], ["Ge", "1a", 0, 0, 0], ["P", "1d", 0.5, 0.5, 0.5]], "relaxed_in": "r²SCAN", "starting_structure": "a calculated one from the Alexandria database"}, "ground_state": {"method": "r²SCAN", "program": "dft", "energy_above_hull_meV_per_atom": 7}, "notes_on_the_results": {"notes": ["A rougher run with slight opposed spins ended close enough in energy to parallel spins that those may not be the lowest, so the kind of order isn't decided.", "By their coarse meshes of k-points, the list's energies can be several meV off.", "DFT often gives a metal weak moments that the real one lacks, so this one's may not be real.", "This is the lowest state found from seven collinear starts. The list's distances and energies, per Ba or Ge atom, are from rougher runs with fewer k-points, on the structure relaxed from parallel spins. With the two compared states relaxed and with the full k-points, the best other state lies 15.1 meV per Ba or Ge atom higher. Most of the moment lies outside the spheres of the atoms that count as magnetic, so these energies aren't couplings between those atoms' spins. One rougher run, whose opposed spins are slight within the atomic spheres, ended 7.0 meV per Ba or Ge atom above parallel spins, and isn't counted among the other states. So parallel spins may lead by less or not at all.", "The minority spin has a gap of 0.33 eV, with the Fermi level within 0.05 eV of its upper edge."]}}